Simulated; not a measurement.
{"formula": "NiO", "space_group": "Fm-3m", "property": "relaxed structure and ground state", "method": {"name": "r²SCAN+U (U = 2.4 eV on Ni)", "program": "dft", "in_general": "The crystal is relaxed with density functional theory in a plane-wave PAW code, using r²SCAN+U, with spin. That is r²SCAN, a meta-GGA functional, with Dudarev's U of 1.4 eV on Ti, 1 eV on V, 1 eV on Cr, 1.7 eV on Mn, 2.5 eV on Fe, 2.3 eV on Co, 2.4 eV on Ni, 2.7 eV on Mo and 3 eV on W. DFT starts from a learned potential's guess (PET-MAD or PET-OMat) where that lies near the starting structure, and from the starting structure too where the guess goes far. A few collinear magnetic orders are tried wherever a moment survives, and the relaxation keeps the starting symmetry unless such an order, or an order of the orbitals, lowers it. All this is at 0 K, for perfectly ordered crystals, without zero-point energy, spin–orbit coupling or long-range dispersion forces. Each U acts on the metal's d orbitals, made orthogonal to its neighbours' orbitals. Shinagawa et al. fitted the values to oxides' enthalpies and cathodes' voltages (2026, arXiv:2611.35542), and we refitted V's and Fe's to measured enthalpies, since theirs act on other orbitals and are too strong on these. With a U the d electrons can settle in several states. So where a magnetic ion's electrons have a choice of orbitals, or a magnet has little or no gap, the DFT code searches for the lowest state within the cell. Where its orbitals have less symmetry than the crystal, the atoms are free to follow. Bonding puts some charge into orbitals that are formally empty, most often under 0.4 of an electron for each orbital and spin, but up to about 0.75 in those that point at the anions around trivalent or tetravalent Mn or Ni. So a d shell's printed occupations add up to more than its ion's count, by about 0.3 for a divalent ion in an oxide, 1 for a trivalent one, 2 for a tetravalent one, and 2 to 4.5 where it is formally empty.", "caveats": ["The reference energies of O₂, F₂, Cl₂ and each metal with a U, and most values of U, were fitted to measured formation enthalpies, which may have included this crystal's."]}, "values": {"volume_Å3_per_atom": 9.15, "density_g_per_cm3": 6.78, "formation_energy_eV_per_atom": -1.234, "band_gap_eV": 3.44, "least_direct_gap_eV": 3.86, "magnetic_order": "antiferromagnetic", "net_spin_moment_μB_per_formula_unit": 0.0, "largest_atomic_spin_moment_μB": 1.66}, "structure": {"cell": {"a": 4.183}, "sites": [["Ni", "4a", 0, 0, 0], ["O", "4b", 0.5, 0.5, 0.5]], "relaxed_in": "r²SCAN+U (U = 2.4 eV on Ni)", "starting_structure": "a measured one from the Crystallography Open Database", "before_relaxation": {"space_group": "Fm-3m", "cell": {"a": 4.177}, "sites": [["Ni", "4a", 0, 0, 0], ["O", "4b", 0.5, 0.5, 0.5]]}}, "measured": ["Measured at an unlisted temperature: a = 4.177 Å (Malingowski et al., Inorganic Chemistry, 2012; COD 4329325). The relaxed volume is 0.4% larger."], "notes_on_the_results": {"notes": ["Relaxed NiO: space group Fm-3m, 2 atoms in the primitive cell, 9.15 Å³ per atom, 6.78 g/cm³", "Neighbours: Ni has 6 O at 2.09 Å [NiO₆ octahedron]. O has 6 Ni at 2.09 Å. The shortest Ni–Ni distance is 2.96 Å.", "Formation energy: −1.234 eV per atom, from Ni's fitted energy and O₂'s fitted energy.", "Magnetism: antiferromagnetic, with no net moment. Spins are opposed in half of the Ni–Ni pairs at 2.96 Å and in all at 4.18 Å. The spins form alternating (111) layers, 2.4 Å apart. The pairs that O bridges at over 140° are Ni–O–Ni at 4.18 Å (180°), all opposed. The moments within atomic spheres, whose radii are about 0.4 of each atom's shortest bond and so grow with it, are Ni ±1.66 μB.", "This is the lowest state found from seven collinear starts. On the structure relaxed from parallel spins, rougher runs with fewer k-points give the states these energies in meV per Ni, by the share of Ni–Ni pairs that are opposed: this order (half at 2.97 Å and all at 4.20 Å), −107; 1/4 at 2.97 Å and half at 4.20 Å, −58; 1/3 at 2.97 Å and 1/3 at 4.20 Å, −36; 2/3 at 2.97 Å and 1/3 at 4.20 Å, −28; parallel, 0. With each relaxed and with the full k-points, this state lies 110 meV per Ni below parallel spins. The list leaves out further states, from +17.5 up.", "Occupations of the d shells' natural orbitals, out of 1 for each spin, with U = 2.4 eV on Ni: Ni, majority 1.00 × 3, 0.99 × 2 and minority 1.00 × 3, 0.16 × 2.", "Band gap (r²SCAN+U): 3.44 eV, indirect. The least direct gap is 3.86 eV. That is in the zone of the magnetic cell, which is twice as large as the crystal's primitive cell and folds its bands."]}, "run_times": {"this_calculation": ["r²SCAN+U single point, 12 runs: from 1 s (2 atoms, 7×7×7 k-mesh, light settings) to 8 s (4 atoms, 1,323 k-points, spin-polarised) on 4 vCPUs (Intel Xeon), summing to 37 s.", "r²SCAN+U relaxation, 2 runs (spin-polarised, 5 steps): 5 s (2 atoms, 8×8×8 k-mesh) and 8 s (4 atoms, 256 k-points) on 4 vCPUs (Intel Xeon).", "r²SCAN+U single point with band energies, 2 runs (4 atoms, 1,323 k-points, spin-polarised): 9 s (bands at 156 k-points) and 9 s (bands at 35 k-points) on 4 vCPUs (Intel Xeon).", "Together these used 4.5 vCPU-minutes."]}}